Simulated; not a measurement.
{"formula": "RhZn2", "space_group": "I4_1/amd", "property": "electric field gradients and quadrupole couplings", "method": {"name": "r²SCAN", "program": "dft", "known_error": "In our tests on 74 crystals, 83 quadrupole couplings of various elements lay typically 10% from the measured ones, and within 25% four times in five, though small ones can be far off."}, "notes": ["The gradients are for atoms at rest. Vzz is the tensor's principal value of largest size. A coupling is the size of eQVzz/h, for the isotope's tabulated quadrupole moment Q (Stone, IAEA, INDC(NDS)-0833, 2021). A site's number counts its element's sites in the structure's order."], "caution": "Some of these results are doubtful; see the notes after them.", "values": {"sites": {"Rh": {"Vzz_1e21_V_per_m2": 5.2, "asymmetry": 0.17}, "Zn1": {"Vzz_1e21_V_per_m2": 8.51, "asymmetry": 0.31, "Vzz_axis": "at right angles to c", "isotope": "67Zn", "quadrupole_coupling_size_MHz": 25.1, "highest_NQR_line_MHz": 7.39}, "Zn2": {"Vzz_1e21_V_per_m2": 3.35, "asymmetry": 0.6, "Vzz_axis": "along c", "isotope": "67Zn", "quadrupole_coupling_size_MHz": 9.87, "highest_NQR_line_MHz": 2.79}}}, "structure": {"origin_choice": 2, "cell": {"a": 3.728, "c": 23.409}, "sites": [["Rh", "8e", 0, 0.25, 0.2994], ["Zn", "8e", 0, 0.25, 0.1259], ["Zn", "8e", 0, 0.25, 0.7866]], "relaxed_in": "r²SCAN", "starting_structure": "a calculated one from the Alexandria database"}, "ground_state": {"method": "r²SCAN", "program": "dft", "energy_above_hull_meV_per_atom": 27, "magnetic_order": "none"}, "notes_on_the_results": {"notes": ["At Rh, a coarser mesh of k-points may change the gradient by up to a quarter, or by 0.04 × 10²¹ V/m² where it is small.", "The remaining notes are on the crystal's structure and ground state.", "The crystal lies 27 meV per atom above another structure of this formula, one from Alexandria in space group Cmcm."]}, "run_times": {"this_property": ["r²SCAN single point with electric field gradients (12 atoms, 1,152 k-points): 8 s on 16 vCPUs (AMD EPYC).", "r²SCAN single point with electric field gradients (12 atoms, 675 k-points): 39 s on 4 vCPUs (Intel Xeon).", "Together these used 4.7 vCPU-minutes."]}}